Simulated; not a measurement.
{"formula": "HfTi2N4", "space_group": "Cmcm", "property": "phonon spectrum", "method": {"name": "harmonic phonons by finite displacements in r²SCAN", "program": "Our DFT code for the forces and phonopy 4.13 for the interpolation, with our own scripts for the force constants and sums", "known_error": "In our tests of r²SCAN, 11 of 136 crystals with a measured structure had an imaginary mode, and in 7 crystals whose lowest mode was at 20i to 73i cm⁻¹, VASP's lay within 9 cm⁻¹ of it."}, "notes": ["The force constants are from frozen waves at 12 distinct wavevectors, on a superlattice that is at least 11 Å across. The softest waves were calculated again with more k-points.", "The electrons are smeared by 0.15 eV, which weakens any anomaly that comes from the Fermi surface.", "The zone's boundary is listed only where a wave doubles the cell.", "In a metal an imaginary mode can depend on the functional: in our test on a compound without moments, one of about 70i cm⁻¹ in r²SCAN was a real 75 in PBEsol.", "The k-points can move a metal's low modes far: in our tests a denser mesh raised one by half in one metal, and made a large imaginary one real in another.", "The dispersion's lines are in the reciprocal axes of the conventional cell, and run from Γ up to the wave that doubles the primitive cell. A point with * is interpolated, which is least sure for the lowest branches, and can make a real mode imaginary.", "A negative frequency is an imaginary one.", "Wavevectors q are in the reciprocal axes of the conventional cell. After ≡ comes the shortest equivalent one.", "The values leave out spin–orbit coupling."], "caution": "Some of these results are doubtful; see the notes after them.", "structure": {"cell": {"a": 2.963, "b": 9.745, "c": 9.97}, "sites": [["Hf", "4c", 0, 0.1157, 0.25], ["Ti", "8f", 0, 0.3684, 0.0707], ["N", "4a", 0, 0, 0], ["N", "4c", 0, 0.4595, 0.25], ["N", "8f", 0, 0.2688, 0.6186]], "relaxed_in": "r²SCAN", "starting_structure": "a calculated one from the Alexandria database"}, "values": {"has_imaginary_modes": true, "most_imaginary_frequency_cm-1": -30, "most_imaginary_at": "q = (1, 0, 0) ≡ (0, 1, 0)", "highest_frequency_cm-1": 754, "optical_frequencies_at_gamma_cm-1": [60, 67, 86, 86, 95, 102, 124, 137, 199, 223, 245, 257, 272, 275, 279, 301, 326, 409, 426, 431, 436, 436, 453, 477, 477, 478, 479, 505, 509, 515, 569, 576, 578, 591, 674, 710, 722, 731, 731], "frequencies_at_zone_boundary_cm-1": {"q = (1, 0, 0) ≡ (0, 1, 0)": [-30, 28, 79, 79, 92, 94, 98, 100, 111, 123, 166, 167, 248, 257, 298, 300, 346, 360, 380, 385, 393, 395, 397, 400, 418, 446, 457, 464, 472, 486, 500, 508, 521, 533, 562, 568, 647, 697, 703, 718, 743, 754], "q = (1, 0, 1/2) ≡ (0, 1, 1/2)": [-3, -3, 84, 84, 87, 87, 103, 103, 112, 112, 170, 170, 265, 265, 288, 288, 357, 357, 386, 386, 389, 389, 397, 397, 421, 421, 460, 460, 490, 490, 515, 515, 526, 526, 559, 559, 664, 664, 723, 723, 749, 749], "q = (0, 0, 1/2)": [59, 59, 64, 64, 78, 78, 98, 98, 111, 111, 139, 139, 256, 256, 266, 266, 280, 280, 314, 314, 430, 430, 435, 435, 451, 451, 480, 480, 497, 497, 512, 512, 555, 555, 573, 573, 620, 620, 715, 715, 733, 733], "q = (1/2, 1/2, 1/2)": [75, 75, 118, 118, 171, 171, 186, 186, 213, 213, 251, 251, 307, 307, 334, 334, 354, 354, 433, 433, 457, 457, 461, 461, 486, 486, 524, 524, 539, 539, 555, 555, 563, 563, 616, 616, 616, 616, 674, 674, 725, 725], "q = (1/2, 1/2, 0)": [77, 92, 103, 107, 162, 171, 190, 206, 210, 217, 245, 250, 294, 320, 323, 337, 352, 363, 429, 437, 446, 447, 459, 464, 483, 498, 520, 521, 524, 545, 556, 562, 566, 577, 607, 611, 615, 627, 664, 680, 720, 729]}, "dispersion_cm-1": {"(ζ, 0, 0)": {"ζ = 0": [0, 0, 0, 60, 67, 86, 86, 95, 102, 124, 137, 199, 223, 245, 257, 272, 275, 279, 301, 326, 409, 426, 431, 436, 436, 453, 477, 477, 478, 479, 505, 509, 515, 569, 576, 578, 591, 674, 710, 722, 731, 731], "ζ = 1/2": [52, 88, 112, 125, 166, 182, 184, 194, 216, 225, 251, 252, 275, 309, 322, 341, 355, 382, 420, 437, 441, 452, 457, 471, 485, 502, 515, 516, 521, 549, 552, 557, 574, 582, 596, 606, 622, 624, 666, 686, 718, 730], "ζ = 1": [-30, 28, 79, 79, 92, 94, 98, 100, 111, 123, 166, 167, 248, 257, 298, 300, 346, 360, 380, 385, 393, 395, 397, 400, 418, 446, 457, 464, 472, 486, 500, 508, 521, 533, 562, 568, 647, 697, 703, 718, 743, 754]}, "(0, ζ, 0)": {"ζ = 0": [0, 0, 0, 60, 67, 86, 86, 95, 102, 124, 137, 199, 223, 245, 257, 272, 275, 279, 301, 326, 409, 426, 431, 436, 436, 453, 477, 477, 478, 479, 505, 509, 515, 569, 576, 578, 591, 674, 710, 722, 731, 731], "ζ = 1/2": [31, 51, 71, 73, 92, 96, 102, 111, 112, 112, 113, 185, 214, 254, 288, 298, 299, 314, 353, 395, 400, 408, 417, 438, 439, 451, 462, 472, 475, 496, 510, 521, 535, 555, 563, 570, 583, 685, 704, 725, 737, 745], "ζ = 1": [-30, 28, 79, 79, 92, 94, 98, 100, 111, 123, 166, 167, 248, 257, 298, 300, 346, 360, 380, 385, 393, 395, 397, 400, 418, 446, 457, 464, 472, 486, 500, 508, 521, 533, 562, 568, 647, 697, 703, 718, 743, 754]}, "(0, 0, ζ)": {"ζ = 0": [0, 0, 0, 60, 67, 86, 86, 95, 102, 124, 137, 199, 223, 245, 257, 272, 275, 279, 301, 326, 409, 426, 431, 436, 436, 453, 477, 477, 478, 479, 505, 509, 515, 569, 576, 578, 591, 674, 710, 722, 731, 731], "ζ = 1/4*": [34, 38, 55, 62, 79, 82, 89, 93, 101, 120, 130, 179, 247, 248, 260, 272, 279, 280, 303, 324, 429, 430, 433, 437, 440, 464, 471, 480, 484, 489, 503, 510, 514, 569, 572, 576, 594, 666, 709, 721, 732, 732], "ζ = 1/2": [59, 59, 64, 64, 78, 78, 98, 98, 111, 111, 139, 139, 256, 256, 266, 266, 280, 280, 314, 314, 430, 430, 435, 435, 451, 451, 480, 480, 497, 497, 512, 512, 555, 555, 573, 573, 620, 620, 715, 715, 733, 733]}}, "density_of_states": {"bin_width_cm-1": 40, "percent_of_modes": [0, 3, 9, 4, 7, 3, 5, 5, 6, 5, 7, 8, 8, 8, 7, 2, 3, 5, 4], "percent_imaginary": "<0.1"}, "mean_frequency_cm-1": null, "zero_point_energy_meV_per_atom": null, "vibrational_entropy_J_per_K_mol_atoms": null, "isochoric_heat_capacity_J_per_K_mol_atoms": null}, "ground_state": {"method": "r²SCAN", "program": "our DFT code", "energy_above_hull_meV_per_atom": 27, "magnetic_order": "none"}, "notes_on_the_results": {"notes": ["There are imaginary modes at 2 of the 12 wavevectors that were calculated. The lowest calculated mode is 30i cm⁻¹ at the zone-boundary point q = (1, 0, 0) ≡ (0, 1, 0). It has 100% of its kinetic energy on Ti, and moves the atoms mostly along a. Ti moves furthest. So the crystal, as calculated, would distort at 0 K, unless zero-point motion prevents it. Heat can make such a structure stable, which harmonic phonons can't show.", "The sums over the modes don't count as values, since they need every mode to be real. With every imaginary mode taken as a real one of the same size, the sums over the zone give a mean frequency of 395 cm⁻¹, a zero-point energy of 73.5 meV per atom, and at 298 K an entropy of 17.1 and a heat capacity of 18.1 J/(K·mol of atoms).", "It's calculated as a metal, without LO–TO splitting, so if the real crystal has a gap, the top of each band of modes may be too low.", "The remaining notes are on the crystal's structure and ground state.", "The ground state's bands, in r²SCAN, touch or overlap only slightly, and that functional can close a real gap."]}, "run_times": {"this_property": ["Our DFT code, r²SCAN single point, 148 runs: from 14 s (14 atoms, 256 k-points) to 2.6 min (56 atoms, 64 k-points) on 16 vCPUs, summing to 2.4 h.", "phonopy, phonon spectrum and thermal properties from given force constants (14 atoms): 2 s on 4 vCPUs (AMD EPYC).", "phonopy, phonon density of states from given force constants (14 atoms): 2 s on 4 vCPUs (AMD EPYC).", "phonopy, phonon dispersion from given force constants (14 atoms): 1 s on 4 vCPUs (AMD EPYC).", "Together these used 39 vCPU-hours."]}}